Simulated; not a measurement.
{"formula": "MgPd3B", "space_group": "Cm", "property": "plasma frequency and Fermi velocity", "method": {"name": "r²SCAN", "program": "The DFT code and BoltzTraP2 26.3.1", "known_error": "In our tests on 28 metals, its plasma frequencies missed the measured ones by 13% in the median and were mostly too high, most of all in the magnets Fe and FeSn, at 1.7 and 2.6 times the measured."}, "notes": ["BoltzTraP2 interpolated the bands from 1100 irreducible k-points. The sums over the Fermi surface are at 300 K, without spin–orbit coupling. The plasma frequency is Drude's, unscreened. All electrons are taken to have one mean free path λ, which isn't calculated. Correlations that make electrons heavier are left out."], "values": {"plasma_frequency_eV": 3.71, "rms_fermi_velocity_1e5_m_per_s": 5.83, "resistivity_times_mean_free_path_1e-16_ohm_m2": 23.0, "lowest_plasma_frequency_eV": 3.09, "highest_plasma_frequency_eV": 4.31, "resistivity_times_mean_free_path_along_best_axis_1e-16_ohm_m2": 18.8, "resistivity_times_mean_free_path_along_worst_axis_1e-16_ohm_m2": 28.5}, "structure": {"cell": {"a": 8.196, "b": 7.89, "c": 5.58, "beta": 129.05}, "sites": [["Mg", "2a", 0, 0, 0], ["Mg", "2a", 0.4523, 0, 0.9987], ["Pd", "2a", 0.0477, 0, 0.5398], ["Pd", "2a", 0.3995, 0, 0.4744], ["Pd", "4b", 0.2088, 0.3092, 0.4998], ["Pd", "4b", 0.2468, 0.2867, 0.0371], ["B", "4b", 0.4844, 0.2526, 0.5706]], "relaxed_in": "r²SCAN", "starting_structure": "a calculated one from the Alexandria database"}, "ground_state": {"method": "r²SCAN", "program": "dft", "energy_above_hull_meV_per_atom": 58, "magnetic_order": "none"}, "notes_on_the_results": {"notes": ["The plasma frequency is 4.31 eV along b, 3.64 at 17° from c and 3.09 at 17° from the normal to the bc plane, with a root mean square of 3.71. On their own k-mesh, these sums have 0.22 states per eV and atom at the Fermi level.", "The resistivity times λ is 18.8 × 10⁻¹⁶ Ω m² along b, 23.7 at 16° from c and 28.5 at 16° from the normal to the bc plane, with a harmonic mean of 23.0."]}, "run_times": {"this_property": ["r²SCAN single point with band energies, 5 runs (10 atoms, 7×7×7 k-mesh): from 22 s (bands at 151 k-points) to 46 s (bands at 402 k-points) on 16 vCPUs, summing to 2.9 min.", "BoltzTraP2, band interpolation and Boltzmann transport, 3 runs (10 atoms, 4 bands): from 5 s (151 irreducible k-points) to 7 s (1,100 irreducible k-points) on 4 vCPUs (AMD EPYC), summing to 17 s.", "Together these used 48 vCPU-minutes."]}}